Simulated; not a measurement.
{"formula": "Yb2RhOsO6", "space_group": "C2/m", "property": "plasma frequency and Fermi velocity", "method": {"name": "r²SCAN", "program": "The DFT code and BoltzTraP2 26.3.1", "known_error": "In our tests on 28 metals, its plasma frequencies missed the measured ones by 13% in the median and were mostly too high, most of all in the magnets Fe and FeSn, at 1.7 and 2.6 times the measured."}, "notes": ["BoltzTraP2 interpolated the bands from 1214 irreducible k-points. The sums over the Fermi surface are at 300 K, without spin–orbit coupling. The plasma frequency is Drude's, unscreened. All electrons are taken to have one mean free path λ, which isn't calculated. Correlations that make electrons heavier are left out.", "These are the figures of the magnetic order that is given, and can change much with that order.", "The remaining notes are on the crystal's structure and ground state.", "r²SCAN binds trivalent Yb too weakly, by about 0.6 eV for each Yb atom beyond its usual error, and divalent YbCl₂ by 0.4, in our tests against measurement. It also puts Yb's filled 4f levels too high, which narrows the gap of a compound of divalent Yb or closes it.", "The magnetic orders were compared without spin–orbit coupling, which is strong on Os, and can change which is lowest.", "r²SCAN can give a metal moments that are too large, or that the real one lacks, and can choose the wrong order."], "caution": "The crystal's structure or ground state is in some doubt; see the notes after the results.", "structure": {"cell": {"a": 9.522, "b": 5.406, "c": 5.506, "beta": 124.41}, "sites": [["Yb", "4i", 0.2502, 0, 0.7245], ["Rh", "2a", 0, 0, 0], ["Os", "2d", 0, 0.5, 0.5], ["O", "4i", 0.2564, 0, 0.1348], ["O", "8j", 0.0732, 0.2489, 0.3308]], "relaxed_in": "r²SCAN", "starting_structure": "a calculated one from the Alexandria database"}, "values": {"plasma_frequency_eV": 0.7, "rms_fermi_velocity_1e5_m_per_s": 0.45, "resistivity_times_mean_free_path_1e-16_ohm_m2": 55.6, "lowest_plasma_frequency_eV": 0.47, "highest_plasma_frequency_eV": 0.87, "resistivity_times_mean_free_path_along_best_axis_1e-16_ohm_m2": 36.1, "resistivity_times_mean_free_path_along_worst_axis_1e-16_ohm_m2": 107, "spin_polarisation_of_current_percent": -100}, "ground_state": {"method": "r²SCAN", "program": "dft", "energy_above_hull_meV_per_atom": 146, "magnetic_order": "ferromagnetic"}, "notes_on_the_results": {"notes": ["The plasma frequency is 0.87 eV along b, 0.71 at 15° from a and 0.47 at 15° from the normal to the ab plane, with a root mean square of 0.70.", "The resistivity times λ is 36.1 × 10⁻¹⁶ Ω m² along b, 59.0 at 13° from the normal to the bc plane and 107 at 13° from c, with a harmonic mean of 55.6.", "The mean plasma frequency is 0.00 eV for the majority spin and 0.70 eV for the minority spin, which add in squares. In these sums the two spins have 0.00 and 1.09 states per eV and atom. With one relaxation time, the current's spin polarisation is 100%, in favour of the minority spin.", "The remaining notes are on the crystal's structure and ground state.", "With an open 4f shell on Yb, the crystal may really have a gap: in our tests r²SCAN left none in NaYbS₂, to which HSE06 gave 2.2 eV."]}, "run_times": {"this_property": ["r²SCAN single point with band energies, 6 runs (10 atoms, 810 k-points, spin-polarised): from 16 s (bands at 164 k-points) to 68 s (bands at 607 k-points) on 16 vCPUs, summing to 3.8 min.", "BoltzTraP2, band interpolation and Boltzmann transport, 3 runs (10 atoms, 5 bands): from 3 s (164 irreducible k-points) to 9 s (1,214 irreducible k-points) on 4 vCPUs (Intel Xeon), summing to 18 s.", "Together these used 61 vCPU-minutes."]}}